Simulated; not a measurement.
{"formula": "TlGaNpBr6", "space_group": "P4_2nm", "property": "magnetic ground state among collinear orders", "method": {"name": "r²SCAN+U (U = 1 eV on Np)", "program": "dft", "known_error": "Our tests don't give its error for the magnetic order of a compound of Np or Pu, and it can choose the wrong order, or give one to a crystal that really has none."}, "notes": ["The moments are spins alone, and a site's is that within a sphere whose radius is about 0.4 of its atom's shortest bond.", "A label such as Br3 counts that element's sites, in the structure's order.", "The values with spin–orbit coupling rest on a further run, with no atom moved and the spins started along c. All the others leave it out. A small change in an actinide's spin doesn't show that the coupling matters little.", "The moments on neptunium are the spins alone, without the orbital moment, which opposes the spin and is usually as large or larger. The real moments on neptunium, and their order, may be quite different, or they may vanish."], "caution": "Some of these results are doubtful; see the notes after them.", "values": {"magnetic_order": "antiferromagnetic", "kind_of_order_is_decided_in_this_method": true, "net_moment_μB_per_formula_unit": 0.0, "site_moments_μB": {"Np": [3.0, -3.0], "Br3": [0.03, -0.03]}, "with_spin_orbit": {"sizes_of_spin_moments_μB": {"Np": 2.85}}, "without_it_on_the_same_k_points": {"sizes_of_spin_moments_μB": {"Np": 3.0}}, "list_of_orders": [{"order": "spins opposed in half of the Np–Np pairs at 7.30 Å and half at 8.44 Å", "energy_meV_per_magnetic_atom": -0.6}, {"order": "the ground state's order (spins opposed in all of the Np–Np pairs at 7.30 Å and all at 8.44 Å)", "energy_meV_per_magnetic_atom": -0.6}, {"order": "spins opposed in all of the Np–Np pairs at 7.30 Å and half at 8.44 Å", "energy_meV_per_magnetic_atom": -0.5}, {"order": "spins opposed in all of the Np–Np pairs at 7.30 Å and none at 8.44 Å", "energy_meV_per_magnetic_atom": -0.4}, {"order": "parallel spins", "energy_meV_per_magnetic_atom": 0}]}, "structure": {"cell": {"a": 7.299, "c": 13.356}, "sites": [["Tl", "2a", 0, 0, 0], ["Ga", "2a", 0, 0, 0.3342], ["Np", "2a", 0, 0, 0.6616], ["Br", "4c", 0.1792, 0.1792, 0.5037], ["Br", "4c", 0.1932, 0.1932, 0.8067], ["Br", "4c", 0.2332, 0.2332, 0.168]], "relaxed_in": "r²SCAN+U (U = 1 eV on Np)", "starting_structure": "a calculated one from the Alexandria database"}, "ground_state": {"method": "r²SCAN+U", "program": "dft", "energy_above_hull_meV_per_atom": 180}, "notes_on_the_results": {"notes": ["By their coarse meshes of k-points, the list's energies can be several meV off.", "Spins are opposed in all of the Np–Np pairs at 7.30 Å and in half at 8.44 Å. The spins form (111) layers 2.4 Å apart, two up and two down. With its spins parallel, the net moment is 3.00 μB per formula unit, which counts the spin outside the spheres too. The spins lie 7.3 Å or more apart and hardly couple, so they would be paramagnetic at all but the lowest temperatures.", "This is the lowest state found from seven collinear starts. The list's distances and energies, per Np, are from rougher runs with fewer k-points, on the structure relaxed from parallel spins. With the full k-points, and relaxed only where that promised a gain, this state lies 0.5 meV per Np below parallel spins. Relaxing this order promised next to no gain, so its structure is the one to which the parallel start relaxed. The list leaves out further states, from −0.2 up.", "The electrons with a U may settle in several states, and this is the lowest that a search found in this cell."]}}